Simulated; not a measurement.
{"material": "amorphous Ta₉₃Lu₇ oxide", "nominal_atomic_percent": {"Lu": 2.04, "O": 70.85, "Ta": 27.11}, "how_its_cells_were_made": "The learned potential PET-MAD-S 1.6 cooled 6 melts of about 103 atoms (starting temperature 4100 to 4500 K) at 90 to 99 K/ps, with its pressure corrected to DFT's, to 45% of their starting temperature, and then to 300 K in a few ps. VASP, in r²SCAN+rVV10 without spin, then relaxed each glass's atoms and volume at 0 K. Springs kept the hot anions from pairing. So fast a quench leaves more disorder than a real glass has, and the composition may really crystallise or unmix.", "cells": 6, "density": {"method": "The volume that VASP's r²SCAN+rVV10 gave after the learned potential's quench.", "known_error": "It was 4% from the measured density (root mean square) in 45 oxide glasses and dense films.", "g_per_cm3": 7.65}, "thermal_conductivity": {"method": "Calculated by the harmonic theory of Allen and Feldman, in r²SCAN+rVV10 without spin, by our plane-wave PAW DFT code. That relaxed each cell's atoms again at its volume, to 0.003 eV/Å, and found its force constants by perturbation theory, at 500 eV and Γ. They were interpolated to 4×4×4 wavevectors, with the long-ranged forces of the Born charges. A mode's diffusivity sums its couplings to the others by the heat flux, and we gave that sum's delta function a Gaussian's standard deviation of 1 to 1.1 meV, which is four spacings of the lower half of the modes. The modes have Bose–Einstein statistics, and the structure is frozen at every temperature. Anharmonicity, the long free paths of sound waves, any electrons' heat and a film's interfaces are left out.", "known_error": "It usually reads low, and it failed its check on films. For about 55 bulk oxide glasses at room temperature, it gave a median 0.8 of the measured value, and 0.65 to 1.1 for eight in ten. About a quarter of those were measured as diffusivities, which we multiplied by our own heat capacities. For 19 oxide and nitride films the median was 0.8 too, but that range was 0.5 to 1.6, and it predicted the changes between one laboratory's films no better than assuming none. In–Zn and In–Ga–Zn oxides read 0.45 to 0.75, and no oxide of Hf or Zr could be checked. Other temperatures are nearly unchecked, and the cold values can be much lower still, as Si₃N₄'s was at 100 K.", "numerical_tests": "In tests on three to fourteen oxide cells each, other k-points, a higher cutoff or HSE06 moved the value at 300 K by under 2%. Twice the atoms moved Al₂O₃'s by 2%, and SiO₂'s by −1 ± 8%. VASP's force constants, with our own sum, agreed within 3% in two cells.", "cautions": ["Some of these results are doubtful; see the notes after them."], "at_300_k_w_per_m_k": 0.67, "its_standard_error_over_the_cells": 0.01, "by_cell_at_300_k_w_per_m_k": {"1": 0.714, "2": 0.716, "3": 0.652, "4": 0.643, "5": 0.662, "6": 0.632}, "thermal_diffusivity_at_300_k_mm2_per_s": 0.303, "by_temperature_w_per_m_k": {"100 K": 0.354, "150 K": 0.473, "200 K": 0.559, "250 K": 0.623, "300 K": 0.67, "400 K": 0.732, "500 K": 0.769, "600 K": 0.792}, "notes_on_the_results": {"cautions": ["In cell 1, some interpolated modes away from Γ are imaginary, and are left out."]}}, "minimum_thermal_conductivity": {"method": "Cahill and Pohl's formula, for comparison, with the speeds of sound from Voigt's averages of VASP's r²SCAN+rVV10 elastic constants. For those a learned potential proposed how the ions follow a strain.", "known_error": "For about 75 oxides and nitrides, the value at 300 K was a median 1.0 times the measured one, and 0.7 to 1.6 for eight in ten. Such cells' Young's moduli average about a fifth under the measured ones, so the speeds are probably a tenth low.", "longitudinal_and_transverse_speeds_km_per_s": [3.99, 2.17], "at_300_k_w_per_m_k": 0.75, "at_high_temperature_w_per_m_k": 0.8}, "thermodynamics": {"method": "Our harmonic sums over the same r²SCAN+rVV10 modes of our DFT code, at constant volume.", "known_error": "They weren't checked against measurements. They leave out anharmonicity, expansion, the glass transition and the configurational entropy.", "heat_capacity_j_per_g_k": {"100 K": 0.126, "150 K": 0.184, "200 K": 0.229, "250 K": 0.263, "300 K": 0.289, "400 K": 0.323, "500 K": 0.343, "600 K": 0.356}, "vibrational_entropy_at_300_k_j_per_k_and_mole_of_atoms": 20.5, "zero_point_energy_mev_per_atom": 71.3}, "vibrations": {"method": "Our sums over the same harmonic r²SCAN+rVV10 modes and Allen–Feldman diffusivities of our DFT code, with the cells pooled. A participation ratio is 1 where all atoms share a mode's energy equally.", "known_error": "They weren't checked against measurements. In four cells of various glasses, VASP's wavenumbers agreed within about 5 cm⁻¹ (root mean square). So small a cell describes the lowest band poorly, and overstates a localised mode's participation ratio.", "columns": ["per cent of the modes", "their mean diffusivity in mm²/s", "per cent of the conductivity at 300 K", "their mean participation ratio at Γ", "per cent of the infrared intensity at Γ, by the Born charges of every cell"], "by_wavenumber_per_cm": {"0 to 100": [11.2, 0.501, 24.8, 0.25, 0.7], "100 to 200": [18.2, 0.32, 24.9, 0.34, 4.5], "200 to 300": [16.0, 0.277, 17.5, 0.38, 13.2], "300 to 400": [13.7, 0.282, 13.7, 0.34, 13.7], "400 to 500": [12.1, 0.191, 7.2, 0.26, 11.4], "500 to 600": [7.2, 0.18, 3.3, 0.17, 16.1], "600 to 700": [8.5, 0.239, 4.2, 0.19, 23.6], "700 to 800": [4.3, 0.224, 1.7, 0.18, 10.2], "800 to 900": [4.0, 0.341, 1.8, 0.23, 3.7], "900 to 1000": [4.3, 0.206, 0.9, 0.15, 2.7], "1000 to 1100": [0.5, 0.033, 0.0, 0.07, 0.2]}}, "dielectric_response": {"method": "Perturbation theory in r²SCAN+rVV10 by our DFT code, on a shifted 2×2×2 mesh, with the ions' part from the harmonic modes at Γ. One soft mode can dominate that part in a cell, so these are medians over every cell.", "known_error": "These weren't themselves checked against measurements. In 356 oxide cells both constants were a median 2% above those of a method in VASP, whose static constant erred by about 25% against measured oxides. That one was 1.6 to 1.8 times too high for five of nine films with much La or Zr, and only 0.4 to 0.6 of the four highest measured constants, those of Nb₂O₅, SrTa₂O₆, LaLuO₃ and a bismuth borate.", "electronic_dielectric_constant": 4.28, "static_dielectric_constant": 18.5, "mean_born_charges_e": {"Lu": 4.06, "O": -2.47, "Ta": 6.14}}, "run_times": ["r²SCAN+rVV10 relaxation, perturbation theory with a field and Allen–Feldman sums in our DFT code, 6 runs (103 atoms): 471 to 810 s each on 16 vCPUs (AMD EPYC)."]}